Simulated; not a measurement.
{"formula": "AgPdSe2", "space_group": "R-3m", "property": "electric field gradients and quadrupole couplings", "method": {"name": "r²SCAN", "program": "dft", "known_error": "In our tests on 74 crystals, 83 quadrupole couplings of various elements lay typically 10% from the measured ones, and within 25% four times in five, though small ones can be far off."}, "notes": ["The gradients are for atoms at rest. Vzz is the tensor's principal value of largest size."], "caution": "Some of these results are doubtful; see the notes after them.", "structure": {"cell": {"a": 3.743, "c": 19.349}, "sites": [["Ag", "3a", 0, 0, 0], ["Pd", "3b", 0, 0, 0.5], ["Se", "6c", 0, 0, 0.2396]], "relaxed_in": "r²SCAN", "starting_structure": "a calculated one from the Alexandria database"}, "values": {"sites": {"Ag": {"Vzz_1e21_V_per_m2": -1.31, "asymmetry": 0.0, "Vzz_axis": "along c"}, "Pd": {"Vzz_1e21_V_per_m2": null}, "Se": {"Vzz_1e21_V_per_m2": 1.52, "asymmetry": 0.0}}}, "ground_state": {"method": "r²SCAN", "program": "dft", "energy_above_hull_meV_per_atom": 54, "magnetic_order": "none"}, "notes_on_the_results": {"notes": ["In 10²¹ V/m², Vzz comes out as +0.7 (asymmetry 0.00) at Pd. That isn't given as a value, since it's what is left of large parts that cancel, on which our codes have disagreed.", "By Löwdin's projections, Ag's d orbitals hold 9.84 electrons, and dxy + dx²−y² − (dxz + dyz)/2 − dz² is +0.02, with z along the axis of Vzz. These counts move charge from anions to cations, so they compare only between sites with like neighbours, and to about 0.03 electron. A positive imbalance makes Vzz more positive, but uneven p orbitals, which aren't counted, often outweigh it.", "At Se, a coarser mesh of k-points may change the gradient by up to a quarter, or by 0.04 × 10²¹ V/m² where it is small."]}, "run_times": {"this_property": ["r²SCAN single point with electric field gradients (4 atoms, 13,500 k-points): 9 s on 16 vCPUs (AMD EPYC).", "r²SCAN single point with electric field gradients (4 atoms, 5,324 k-points): 43 s on 4 vCPUs (Intel Xeon).", "r²SCAN single point (4 atoms, 2,916 k-points): 37 s on 4 vCPUs (Intel Xeon).", "Together these used 7.7 vCPU-minutes."]}}